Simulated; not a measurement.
{"series": "XPS lines: Cl in place of O at the interface, for amorphous HfO₂ between electrodes, by the electrode", "what_changes": "the electrode. The atom with the hole differs too, as each member says", "about": "These values are gathered from the members' own records, and the series may have further members that aren't given here. A pair of members is compared in the methods that have both. The methods disagree on it if two put it in opposite orders, each by more than any stated margin, and it's otherwise too close to tell if one is within that margin. Signs are counted likewise. A percentage is null where the mean size is within the margin. Agreement between methods doesn't show that they're right.", "quantities": [{"quantity": "the added atom's Cl 2p₃/₂ binding energy from the Fermi level, in eV", "methods_and_checks": ["XPS binding energies by ΔSCF in VASP 6.6.1, with plane waves to 420 eV and PAW potentials, in the meta-GGA r²SCAN, the meta-GGA LAK and the GGA PBEsol, each self-consistent. A binding energy is the total energy with one core electron taken from one atom, less the ground state's, with the atoms held. The valence electrons relax about the hole. The hole is spherical and has no spin, and the other core electrons are frozen, so there are no multiplets, spin–orbit splittings, satellites or widths. The structures were relaxed beforehand in our DFT code's r²SCAN. The runs have the one k-point (¼, ¼, 0), 0.2 eV of Gaussian smearing and no spin. The electron goes to the Fermi level, so the cell stays neutral. The hole's periodic images are removed by this study's own model of a Gaussian charge between grounded plates, with the oxide's calculated optical permittivity. The metal's electrons screen the hole, partly on its own atom, whose gain is counted in the bands within about 1 eV of the Fermi level. Holes are made only in the metal and within about 5.5 Å of it, since in so small a cell a further one and its images can pull the oxide's conduction band down to the Fermi level. The defect has the lowest form that a search found near its site, from starts that were built by rule or proposed by learned potentials. It's named as it was built, and its bonds show what it became. Only a few of the added and near atoms have a hole. Most near ones were picked for a bond to an added atom or for the largest change of their potential in our DFT code, so they aren't typical. The Fermi level sets its charge. Its own images are removed by that model too, with the static permittivity and a charge that is fitted to the far atoms' levels. Each binding energy is calculated as a difference from the same line in a gas, and put on an absolute scale by the measured Cl 2p₃/₂ at 207.22 eV in HCl (as given in Jolly, Lawrence Berkeley Laboratory report LBL-2565, 1974, on an old scale that is probably about 0.2 eV low). A shift uses no measured value. Against measurements, this study's HSE06 values (r²SCAN's at metals) were off on average by 0.32 eV (28.4%) in 55 shifts of atoms at interfaces or defects (with the right sign in 50 of the 51 of 0.3 eV or more), 0.33 eV (12.1%) in 16 shifts between layers (with the right sign in 16 of the 16 of 0.3 eV or more) and 0.42 eV (42% of a typical shift of 1 eV) in 38 lines counted from another element's or from a metal's Fermi level. Our marks are 25% with nine right signs in ten for each of the first two groups, and 0.5 eV for the third. By those, the first misses. Without GeO₂'s values, whose miss led us to change Ge's PAW file, the first group was 0.29 eV (26.6%) off, and the first misses. 49 more measured values have no calculated one. A measured peak's assignment to a bonding is itself often inferred, and some were measured on another shell, as Ga's and Ge's 3d. As a test of the frozen core, HSE06's shifts between gas molecules were set against all-electron ΔSCF in PySCF: Cl 2p was, on average over 2 shifts, 0.04 eV (4%) too large. Each value is one atom's, in one small model, and atoms of one bonding differ by a few tenths of an eV in a glass. The core is frozen but for the hole."], "members": [{"member": "TiN(001) with 5.2 more O per nm²: Cl in place of O (built at O287), 2.3 Å into the amorphous HfO₂ from the electrode's outer plane at interface 1: Cl302, added, with bonds to two Hf and one Ti", "r²SCAN": 198.43, "LAK": 198.56, "PBEsol": 198.42}, {"member": "Ti₃AlC(001): Cl in place of O (built at O237), 1.9 Å into the amorphous HfO₂ from the electrode's outer plane at interface 1: Cl286, added, with bonds to two Hf and one Al", "r²SCAN": 200.48, "LAK": 200.52, "PBEsol": 200.37}], "agreement": {"margin": 0.1, "all methods": {"on_each_member's_sign": {"agree": 2, "disagree": 0}, "on_each_pair's_order": {"agree": 1, "disagree": 0}}, "LAK against r²SCAN": {"on_each_member's_sign": {"agree": 2, "disagree": 0}, "on_each_pair's_order": {"agree": 1, "disagree": 0}, "mean_difference": 0.085, "mean_absolute_difference_as_percent_of_the_mean_size": 0.0, "mean_absolute_difference_in_changes_between_members_as_percent_of_their_mean_size": 4.4}, "PBEsol against r²SCAN": {"on_each_member's_sign": {"agree": 2, "disagree": 0}, "on_each_pair's_order": {"agree": 1, "disagree": 0}, "mean_difference": -0.06, "mean_absolute_difference_as_percent_of_the_mean_size": 0.0, "mean_absolute_difference_in_changes_between_members_as_percent_of_their_mean_size": 4.9}}}, {"quantity": "the change that the defect makes in an atom's Hf 4f binding energy, in eV", "methods_and_checks": ["XPS binding energies by ΔSCF in VASP 6.6.1, with plane waves to 420 eV and PAW potentials, in the meta-GGA r²SCAN, the meta-GGA LAK and the GGA PBEsol, each self-consistent. A binding energy is the total energy with one core electron taken from one atom, less the ground state's, with the atoms held. The valence electrons relax about the hole. The hole is spherical and has no spin, and the other core electrons are frozen, so there are no multiplets, spin–orbit splittings, satellites or widths. The structures were relaxed beforehand in our DFT code's r²SCAN. The runs have the one k-point (¼, ¼, 0), 0.2 eV of Gaussian smearing and no spin. The electron goes to the Fermi level, so the cell stays neutral. The hole's periodic images are removed by this study's own model of a Gaussian charge between grounded plates, with the oxide's calculated optical permittivity. The metal's electrons screen the hole, partly on its own atom, whose gain is counted in the bands within about 1 eV of the Fermi level. Holes are made only in the metal and within about 5.5 Å of it, since in so small a cell a further one and its images can pull the oxide's conduction band down to the Fermi level. The defect has the lowest form that a search found near its site, from starts that were built by rule or proposed by learned potentials. It's named as it was built, and its bonds show what it became. Only a few of the added and near atoms have a hole. Most near ones were picked for a bond to an added atom or for the largest change of their potential in our DFT code, so they aren't typical. The Fermi level sets its charge. Its own images are removed by that model too, with the static permittivity and a charge that is fitted to the far atoms' levels. Each binding energy is calculated as a difference from the same line in a gas. A shift uses no measured value. Against measurements, this study's HSE06 values (r²SCAN's at metals) were off on average by 0.32 eV (28.4%) in 55 shifts of atoms at interfaces or defects (with the right sign in 50 of the 51 of 0.3 eV or more), 0.33 eV (12.1%) in 16 shifts between layers (with the right sign in 16 of the 16 of 0.3 eV or more) and 0.42 eV (42% of a typical shift of 1 eV) in 38 lines counted from another element's or from a metal's Fermi level. Our marks are 25% with nine right signs in ten for each of the first two groups, and 0.5 eV for the third. By those, the first misses. Without GeO₂'s values, whose miss led us to change Ge's PAW file, the first group was 0.29 eV (26.6%) off, and the first misses. 49 more measured values have no calculated one. A measured peak's assignment to a bonding is itself often inferred, and some were measured on another shell, as Ga's and Ge's 3d. As a test of the frozen core, HSE06's shifts between gas molecules were set against all-electron ΔSCF in PySCF: Hf 4f was, on average over 3 shifts, 0.29 eV (21%) too large. Each value is one atom's, in one small model, and atoms of one bonding differ by a few tenths of an eV in a glass. The core is frozen but for the hole."], "members": [{"member": "TiN(001) with 5.2 more O per nm²: Cl in place of O (built at O287), 2.3 Å into the amorphous HfO₂ from the electrode's outer plane at interface 1: Hf199, bonded to the added Cl, with bonds to seven O and one Cl", "note": "In r²SCAN and LAK the hole on Hf199 with the defect takes much of an electron from the metal, so its line is a well-screened state's, up to about 1 eV under the poorly screened one.", "r²SCAN": -0.05, "LAK": -0.05, "PBEsol": -0.05}, {"member": "Ti₃AlC(001): Cl in place of O (built at O237), 1.9 Å into the amorphous HfO₂ from the electrode's outer plane at interface 1: Hf137, bonded to the added Cl, with bonds to seven O and one Cl", "note": "In r²SCAN, LAK and PBEsol the hole on Hf137 with the defect takes much of an electron from the metal, so its line is a well-screened state's, up to about 1 eV under the poorly screened one. In r²SCAN, LAK and PBEsol the hole on Hf137 in the clean stack takes much of an electron from the metal, so its line is a well-screened state's, up to about 1 eV under the poorly screened one.", "r²SCAN": 0.21, "LAK": 0.22, "PBEsol": 0.2}], "agreement": {"margin": 0.1, "all methods": {"on_each_member's_sign": {"agree": 1, "disagree": 0, "too_close_to_tell": 1}, "on_each_pair's_order": {"agree": 1, "disagree": 0}}, "LAK against r²SCAN": {"on_each_member's_sign": {"agree": 1, "disagree": 0, "too_close_to_tell": 1}, "on_each_pair's_order": {"agree": 1, "disagree": 0}, "mean_difference": 0.005, "mean_absolute_difference_as_percent_of_the_mean_size": 3.8, "mean_absolute_difference_in_changes_between_members_as_percent_of_their_mean_size": 3.8}, "PBEsol against r²SCAN": {"on_each_member's_sign": {"agree": 1, "disagree": 0, "too_close_to_tell": 1}, "on_each_pair's_order": {"agree": 1, "disagree": 0}, "mean_difference": -0.005, "mean_absolute_difference_as_percent_of_the_mean_size": 3.8, "mean_absolute_difference_in_changes_between_members_as_percent_of_their_mean_size": 3.8}}}]}